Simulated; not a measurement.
{"formula": "RbK5Cl6", "space_group": "C2/m", "property": "electric field gradients and quadrupole couplings", "method": {"name": "r²SCAN+rVV10", "program": "dft", "known_error": "In our tests on 74 crystals, 83 quadrupole couplings of various elements lay typically 10% from the measured ones, and within 25% four times in five, though small ones can be far off."}, "notes": ["The gradients are for atoms at rest. Vzz is the tensor's principal value of largest size. A coupling is the size of eQVzz/h, for the isotope's tabulated quadrupole moment Q (Stone, IAEA, INDC(NDS)-0833, 2021). A site's number counts its element's sites in the structure's order.", "The remaining notes are on the crystal's structure and ground state.", "The gap of a halide in r²SCAN+rVV10 is typically 25 to 35% too narrow, by our tests."], "caution": "Some of these results are doubtful; see the notes after them.", "structure": {"cell": {"a": 7.703, "b": 13.339, "c": 7.701, "beta": 109.5}, "sites": [["Rb", "2a", 0, 0, 0], ["K", "2d", 0, 0.5, 0.5], ["K", "4g", 0, 0.3331, 0], ["K", "4h", 0, 0.1653, 0.5], ["Cl", "4i", 0.2566, 0, 0.7452], ["Cl", "8j", 0.2444, 0.3293, 0.7456]], "relaxed_in": "r²SCAN+rVV10", "starting_structure": "a calculated one from the Alexandria database"}, "values": {"sites": {"Rb": {"Vzz_1e21_V_per_m2": 0.187, "asymmetry": 0.45, "isotope": "87Rb", "quadrupole_coupling_size_MHz": 0.603, "highest_NQR_line_MHz": 0.311}, "K1": {"Vzz_1e21_V_per_m2": -0.57, "asymmetry": 0.94, "isotope": "39K", "quadrupole_coupling_size_MHz": 0.833, "highest_NQR_line_MHz": 0.474}, "K2": {"Vzz_1e21_V_per_m2": -0.24, "asymmetry": 0.08, "isotope": "39K", "quadrupole_coupling_size_MHz": 0.356, "highest_NQR_line_MHz": 0.178}, "K3": {"Vzz_1e21_V_per_m2": 0.35, "asymmetry": 0.31, "isotope": "39K", "quadrupole_coupling_size_MHz": 0.509, "highest_NQR_line_MHz": 0.259}, "Cl1": {"Vzz_1e21_V_per_m2": -0.49, "asymmetry": 0.65, "Vzz_axis": "along its bonds to K and Rb", "isotope": "35Cl", "quadrupole_coupling_size_MHz": 0.966, "highest_NQR_line_MHz": 0.516}, "Cl2": {"Vzz_1e21_V_per_m2": -0.49, "asymmetry": 0.34, "Vzz_axis": "along its bonds to K and Rb", "isotope": "35Cl", "quadrupole_coupling_size_MHz": 0.967, "highest_NQR_line_MHz": 0.493}}}, "ground_state": {"method": "r²SCAN+rVV10", "program": "dft", "energy_above_hull_meV_per_atom": 4, "magnetic_order": "none"}, "notes_on_the_results": {"notes": ["By Löwdin's projections, Cl1's p orbital along the axis of Vzz holds 1.94 electrons, and the two across it 1.94 each on average; Cl2's p orbital along the axis of Vzz holds 1.94 electrons, and the two across it 1.94 each on average. These counts move charge from anions to cations, so they compare only between sites with like neighbours, and to about 0.03 electron. In our tests an imbalance of under 0.2 electron followed the gradient poorly.", "Where the asymmetry is near 1, Vzz's sign and axis say little."]}, "run_times": {"this_property": ["r²SCAN+rVV10 single point with electric field gradients (12 atoms, 5×5×5 k-mesh): 12 s on 16 vCPUs (Intel Xeon).", "r²SCAN+rVV10 single point (12 atoms, 5×5×5 k-mesh): 13 s on 16 vCPUs (Intel Xeon).", "Together these used 6.7 vCPU-minutes."]}}